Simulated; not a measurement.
{"formula": "Ba2Ca2Bi2S", "space_group": "I4/mmm", "property": "band gap", "method": {"name": "HSE06, without phonons or spin–orbit coupling, but for the values that name the coupling", "program": "dft", "known_error": "In our tests on 56 compounds of Tl, Pb or Bi, HSE06 without spin–orbit coupling missed the measured gap by 0.5 eV on average, and was usually too wide."}, "notes": ["The change that spin–orbit coupling makes to the gap is from HSE06 made self-consistent with it.", "The gap with the coupling is the one to compare with measurement.", "In our tests on 16 gaps under 4 eV, HSE06 with the coupling was 0.2 eV narrower than measured on average, and it can be 1 eV narrower in an ionic crystal.", "Coordinates of k are in the reciprocal axes of the conventional cell.", "The remaining notes are on the crystal's structure and ground state.", "The ground state's two gaps alone don't show whether spin–orbit coupling has inverted the bands."], "caution": "Some of these results are doubtful; see the notes after them.", "structure": {"cell": {"a": 5.262, "c": 18.176}, "sites": [["Ba", "4e", 0, 0, 0.173], ["Ca", "4c", 0, 0.5, 0], ["Bi", "4e", 0, 0, 0.373], ["S", "2a", 0, 0, 0]], "relaxed_in": "r²SCAN+rVV10", "starting_structure": "a calculated one from the Alexandria database"}, "values": {"band_gap_eV": 0.99, "gap_type": "direct", "valence_top_at": "zone-boundary point k = (0, 0, 1)", "conduction_bottom_at": "zone-boundary point k = (0, 0, 1)", "least_direct_gap_eV": 0.99, "band_gap_with_spin_orbit_eV": 0.43, "least_direct_gap_with_spin_orbit_eV": 0.43}, "ground_state": {"method": "r²SCAN+rVV10", "program": "dft", "energy_above_hull_meV_per_atom": 0, "band_gap_eV": 0.79, "band_gap_with_spin_orbit_eV": 0.28, "magnetic_order": "none"}, "notes_on_the_results": {"notes": ["In so narrow a gap the coupling may have inverted the bands, which this calculation doesn't check."]}, "run_times": {"this_property": ["HSE06 single point with band energies, 2 runs (7 atoms): 22 s (32 k-points, bands at 1 k-point) and 44 s (75 k-points, bands at 2 k-points) on 16 vCPUs (AMD EPYC).", "HSE06+SOC single point with band energies, 4 runs (7 atoms, 75 k-points): from 4.1 min (bands at 3 k-points) to 6.1 min (bands at 6 k-points) on 16 vCPUs (AMD EPYC), summing to 20 min.", "Together these used 5.5 vCPU-hours."]}}